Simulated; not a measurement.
{"material": "amorphous B₀.₈Hf₀.₂O₁.₆ on GaN", "family": "amorphous insulators on GaN and silicon carbide", "design": {"channel": "GaN", "host": "B", "guest": "Hf", "share": 0.2, "nitrogen": 0}, "what": "one periodic stack of amorphous B₀.₈Hf₀.₂O₁.₆ and GaN(0001), with two interfaces", "formula": "Ga120Hf10B40H18N120O89", "method": "Quenched from the melt with the learned potential PET-MAD, and partly relaxed in r²SCAN with the channel's inner planes held. The barriers use this stack's line-up, HSE06 edges for the channel, and dielectric-dependent PBE0 edges for the vibrating glass. The channel is two mirrored halves, whose backs are capped with hydrogen and face each other across a gap.", "check_against_measurements": {"summary": "Barriers for holes were compared with 18 photoemission values from three groups, mostly of simple oxides on GaN. A change of insulator within one group's values was 0.63 eV off, against 1.03 eV for predicting no change, but among the metal oxides alone it was hardly better than predicting no change. Barriers for electrons failed the same check (1.6 eV off, no better than no change), and oxynitrides, the interface's own dipole and the other properties are unchecked.", "properties": {"barrier for holes": {"bar": "missed, with an error in a change of 0.63 eV, where 0.5 was allowed and predicting no change gives 1.03", "least_change_taken_as_resolved": "0.65 eV"}}, "failed": {"barrier for electrons": "an error in a change of 1.63 eV, against a bar of 0.50 and 1.60 for predicting no change"}}, "known_limit": "Against 12 measured cases on GaN and SiC, ten of this method's conduction edges were within about 0.8 eV, as often high as low. MgO's was about 3 eV too low, and that of an oxide of Al and Ti 1.5 eV too high. So a change in the barrier for electrons between insulators was no better than predicting none.", "caveats": ["By our own rule, a cell is partly crystallised if its cations' strongest Bragg peak is over half a perfect crystal's. Glassy ones have 0.15 to 0.4 of it, and some lie between.", "The hybrid's gaps of these glasses can miss those of real films by about 2 eV either way. Silica's is 9.9 eV against a measured 8.9 (Afanas'ev and Stesmans, 2000), and MgO's barriers on GaN are 2.3 eV for holes and 0.1 for electrons, against a measured 1.2 and 2.8 (Supardan and colleagues, 2019)."], "quench_ps": 13.8, "partly_crystallised": false, "strongest_bragg_peak_of_the_cations": 0.218, "barriers_ev": {"electrons": 4.47, "holes": 1.412}, "r2scan_gap_at_one_k_point_ev": 1.881, "largest_force_left_ev_angstrom": 0.066, "structure_from_learned_potential": {"lattice_angstrom": [[9.567, 5.524, 0.0], [-9.567, 5.524, 0.0], [0.0, 0.0, 47.742]], "sites_fractional": [["Ga", 0.0002, 0.4991, 0.5875], ["Ga", 0.1684, 0.8296, 0.5853], ["Ga", 0.9985, 0.0028, 0.5875], ["Ga", 0.1715, 0.3311, 0.5868], ["Ga", 0.3327, 0.6648, 0.5847], ["Ga", 0.3289, 0.1655, 0.5874], ["Ga", 0.5007, 0.505, 0.5893], ["Ga", 0.6674, 0.8301, 0.5878], ["Ga", 0.4991, 0.996, 0.59], ["Ga", 0.668, 0.3379, 0.5816], ["Ga", 0.83, 0.6647, 0.586], ["Ga", 0.8391, 0.1669, 0.5869], ["N", 0.1635, 0.6628, 0.5726], ["N", 0.3368, 0.0011, 0.5749], ["N", 0.1643, 0.1623, 0.5724], ["N", 0.334, 0.499, 0.5732], ["N", 0.503, 0.8352, 0.5744], ["N", 0.4998, 0.3358, 0.5751], ["N", 0.6634, 0.6655, 0.573], ["N", 0.8299, 0.9987, 0.5737], ["N", 0.6681, 0.1671, 0.5765], ["N", 0.8359, 0.4992, 0.5724], ["N", 0.0004, 0.8343, 0.5751], ["N", 0.003, 0.3335, 0.5747], ["Ga", 0.166, 0.6658, 0.5324], ["Ga", 0.3344, 0.0007, 0.5336], ["Ga", 0.1659, 0.1659, 0.5327], ["Ga", 0.3335, 0.4995, 0.533], ["Ga", 0.5013, 0.8339, 0.5335], ["Ga", 0.4984, 0.3344, 0.5331], ["Ga", 0.6653, 0.6663, 0.533], ["Ga", 0.8328, 0.9991, 0.5331], ["Ga", 0.6666, 0.165, 0.5333], ["Ga", 0.8351, 0.5012, 0.532], ["Ga", 0.0001, 0.8341, 0.5335], ["Ga", 0.0012, 0.3338, 0.5335], ["N", 0.0, 0.5, 0.5199], ["N", 0.1667, 0.8333, 0.5199], ["N", 0.0, 0.0, 0.5199], ["N", 0.1667, 0.3333, 0.5199], ["N", 0.3333, 0.6667, 0.5199], ["N", 0.3333, 0.1667, 0.5199], ["N", 0.5, 0.5, 0.5199], ["N", 0.6667, 0.8333, 0.5199], ["N", 0.5, 0.0, 0.5199], ["N", 0.6667, 0.3333, 0.5199], ["N", 0.8333, 0.6667, 0.5199], ["N", 0.8333, 0.1667, 0.5199], ["Ga", 0.0, 0.5, 0.4789], ["Ga", 0.1667, 0.8333, 0.4789], ["Ga", 0.0, 0.0, 0.4789], ["Ga", 0.1667, 0.3333, 0.4789], ["Ga", 0.3333, 0.6667, 0.4789], ["Ga", 0.3333, 0.1667, 0.4789], ["Ga", 0.5, 0.5, 0.4789], ["Ga", 0.6667, 0.8333, 0.4789], ["Ga", 0.5, 0.0, 0.4789], ["Ga", 0.6667, 0.3333, 0.4789], ["Ga", 0.8333, 0.6667, 0.4789], ["Ga", 0.8333, 0.1667, 0.4789], ["N", 0.1667, 0.6667, 0.4655], ["N", 0.3333, 1.0, 0.4655], ["N", 0.1667, 0.1667, 0.4655], ["N", 0.3333, 0.5, 0.4655], ["N", 0.5, 0.8333, 0.4655], ["N", 0.5, 0.3333, 0.4655], ["N", 0.6667, 0.6667, 0.4655], ["N", 0.8333, 1.0, 0.4655], ["N", 0.6667, 0.1667, 0.4655], ["N", 0.8333, 0.5, 0.4655], ["N", 0.0, 0.8333, 0.4655], ["N", 1.0, 0.3333, 0.4655], ["Ga", 0.1667, 0.6667, 0.4245], ["Ga", 0.3333, 1.0, 0.4245], ["Ga", 0.1667, 0.1667, 0.4245], ["Ga", 0.3333, 0.5, 0.4245], ["Ga", 0.5, 0.8333, 0.4245], ["Ga", 0.5, 0.3333, 0.4245], ["Ga", 0.6667, 0.6667, 0.4245], ["Ga", 0.8333, 1.0, 0.4245], ["Ga", 0.6667, 0.1667, 0.4245], ["Ga", 0.8333, 0.5, 0.4245], ["Ga", 0.0, 0.8333, 0.4245], ["Ga", 1.0, 0.3333, 0.4245], ["N", 0.0, 0.5, 0.4111], ["N", 0.1667, 0.8333, 0.4111], ["N", 0.0, 0.0, 0.4111], ["N", 0.1667, 0.3333, 0.4111], ["N", 0.3333, 0.6667, 0.4111], ["N", 0.3333, 0.1667, 0.4111], ["N", 0.5, 0.5, 0.4111], ["N", 0.6667, 0.8333, 0.4111], ["N", 0.5, 0.0, 0.4111], ["N", 0.6667, 0.3333, 0.4111], ["N", 0.8333, 0.6667, 0.4111], ["N", 0.8333, 0.1667, 0.4111], ["Ga", 0.0, 0.5, 0.3701], ["Ga", 0.1667, 0.8333, 0.3701], ["Ga", 0.0, 0.0, 0.3701], ["Ga", 0.1667, 0.3333, 0.3701], ["Ga", 0.3333, 0.6667, 0.3701], ["Ga", 0.3333, 0.1667, 0.3701], ["Ga", 0.5, 0.5, 0.3701], ["Ga", 0.6667, 0.8333, 0.3701], ["Ga", 0.5, 0.0, 0.3701], ["Ga", 0.6667, 0.3333, 0.3701], ["Ga", 0.8333, 0.6667, 0.3701], ["Ga", 0.8333, 0.1667, 0.3701], ["N", 0.1667, 0.6667, 0.3567], ["N", 0.3333, 1.0, 0.3567], ["N", 0.1667, 0.1667, 0.3567], ["N", 0.3333, 0.5, 0.3567], ["N", 0.5, 0.8333, 0.3567], ["N", 0.5, 0.3333, 0.3567], ["N", 0.6667, 0.6667, 0.3567], ["N", 0.8333, 1.0, 0.3567], ["N", 0.6667, 0.1667, 0.3567], ["N", 0.8333, 0.5, 0.3567], ["N", 0.0, 0.8333, 0.3567], ["N", 1.0, 0.3333, 0.3567], ["H", 0.3333, 1.0, 0.3353], ["H", 0.1667, 0.1667, 0.3353], ["H", 0.3333, 0.5, 0.3353], ["H", 0.5, 0.8333, 0.3353], ["H", 0.6667, 0.6667, 0.3353], ["H", 0.6667, 0.1667, 0.3353], ["H", 0.8333, 0.5, 0.3353], ["H", 0.0, 0.8333, 0.3353], ["H", 1.0, 0.3333, 0.3353], ["Ga", 0.9898, 0.4923, 0.9978], ["Ga", 0.171, 0.8353, 0.0013], ["Ga", 0.0002, 0.9999, 0.0043], ["Ga", 0.1613, 0.3285, 0.9983], ["Ga", 0.3354, 0.6653, 0.0044], ["Ga", 0.3345, 0.1695, 0.999], ["Ga", 0.5057, 0.4976, 0.0017], ["Ga", 0.6607, 0.8244, 0.999], ["Ga", 0.4994, 0.0028, 0.999], ["Ga", 0.6663, 0.329, 0.0005], ["Ga", 0.8364, 0.6701, 0.0024], ["Ga", 0.8336, 0.1621, 0.9988], ["N", 0.1638, 0.661, 0.0114], ["N", 0.333, 0.0026, 0.0138], ["N", 0.1678, 0.1688, 0.0139], ["N", 0.3322, 0.4959, 0.0123], ["N", 0.4981, 0.8348, 0.0134], ["N", 0.5022, 0.3311, 0.0145], ["N", 0.6687, 0.6651, 0.0146], ["N", 0.8269, 0.9913, 0.0135], ["N", 0.6701, 0.1643, 0.0134], ["N", 0.8312, 0.5008, 0.0136], ["N", 0.0026, 0.833, 0.0157], ["N", 0.9994, 0.3326, 0.0127], ["Ga", 0.1648, 0.6654, 0.0542], ["Ga", 0.3338, 0.0012, 0.0543], ["Ga", 0.1682, 0.1679, 0.0546], ["Ga", 0.3327, 0.498, 0.0544], ["Ga", 0.5011, 0.8352, 0.0546], ["Ga", 0.5006, 0.3325, 0.0547], ["Ga", 0.6673, 0.6671, 0.0549], ["Ga", 0.8316, 0.9988, 0.0544], ["Ga", 0.6675, 0.1663, 0.054], ["Ga", 0.8328, 0.4998, 0.0544], ["Ga", 0.0003, 0.8331, 0.0557], ["Ga", 0.9999, 0.3331, 0.0536], ["N", 0.0, 0.5, 0.0678], ["N", 0.1667, 0.8333, 0.0678], ["N", 0.0, 0.0, 0.0678], ["N", 0.1667, 0.3333, 0.0678], ["N", 0.3333, 0.6667, 0.0678], ["N", 0.3333, 0.1667, 0.0678], ["N", 0.5, 0.5, 0.0678], ["N", 0.6667, 0.8333, 0.0678], ["N", 0.5, 0.0, 0.0678], ["N", 0.6667, 0.3333, 0.0678], ["N", 0.8333, 0.6667, 0.0678], ["N", 0.8333, 0.1667, 0.0678], ["Ga", 0.0, 0.5, 0.1088], ["Ga", 0.1667, 0.8333, 0.1088], ["Ga", 0.0, 0.0, 0.1088], ["Ga", 0.1667, 0.3333, 0.1088], ["Ga", 0.3333, 0.6667, 0.1088], ["Ga", 0.3333, 0.1667, 0.1088], ["Ga", 0.5, 0.5, 0.1088], ["Ga", 0.6667, 0.8333, 0.1088], ["Ga", 0.5, 0.0, 0.1088], ["Ga", 0.6667, 0.3333, 0.1088], ["Ga", 0.8333, 0.6667, 0.1088], ["Ga", 0.8333, 0.1667, 0.1088], ["N", 0.1667, 0.6667, 0.1222], ["N", 0.3333, 1.0, 0.1222], ["N", 0.1667, 0.1667, 0.1222], ["N", 0.3333, 0.5, 0.1222], ["N", 0.5, 0.8333, 0.1222], ["N", 0.5, 0.3333, 0.1222], ["N", 0.6667, 0.6667, 0.1222], ["N", 0.8333, 1.0, 0.1222], ["N", 0.6667, 0.1667, 0.1222], ["N", 0.8333, 0.5, 0.1222], ["N", 0.0, 0.8333, 0.1222], ["N", 1.0, 0.3333, 0.1222], ["Ga", 0.1667, 0.6667, 0.1632], ["Ga", 0.3333, 1.0, 0.1632], ["Ga", 0.1667, 0.1667, 0.1632], ["Ga", 0.3333, 0.5, 0.1632], ["Ga", 0.5, 0.8333, 0.1632], ["Ga", 0.5, 0.3333, 0.1632], ["Ga", 0.6667, 0.6667, 0.1632], ["Ga", 0.8333, 1.0, 0.1632], ["Ga", 0.6667, 0.1667, 0.1632], ["Ga", 0.8333, 0.5, 0.1632], ["Ga", 0.0, 0.8333, 0.1632], ["Ga", 1.0, 0.3333, 0.1632], ["N", 0.0, 0.5, 0.1766], ["N", 0.1667, 0.8333, 0.1766], ["N", 0.0, 0.0, 0.1766], ["N", 0.1667, 0.3333, 0.1766], ["N", 0.3333, 0.6667, 0.1766], ["N", 0.3333, 0.1667, 0.1766], ["N", 0.5, 0.5, 0.1766], ["N", 0.6667, 0.8333, 0.1766], ["N", 0.5, 0.0, 0.1766], ["N", 0.6667, 0.3333, 0.1766], ["N", 0.8333, 0.6667, 0.1766], ["N", 0.8333, 0.1667, 0.1766], ["Ga", 0.0, 0.5, 0.2176], ["Ga", 0.1667, 0.8333, 0.2176], ["Ga", 0.0, 0.0, 0.2176], ["Ga", 0.1667, 0.3333, 0.2176], ["Ga", 0.3333, 0.6667, 0.2176], ["Ga", 0.3333, 0.1667, 0.2176], ["Ga", 0.5, 0.5, 0.2176], ["Ga", 0.6667, 0.8333, 0.2176], ["Ga", 0.5, 0.0, 0.2176], ["Ga", 0.6667, 0.3333, 0.2176], ["Ga", 0.8333, 0.6667, 0.2176], ["Ga", 0.8333, 0.1667, 0.2176], ["N", 0.1667, 0.6667, 0.231], ["N", 0.3333, 1.0, 0.231], ["N", 0.1667, 0.1667, 0.231], ["N", 0.3333, 0.5, 0.231], ["N", 0.5, 0.8333, 0.231], ["N", 0.5, 0.3333, 0.231], ["N", 0.6667, 0.6667, 0.231], ["N", 0.8333, 1.0, 0.231], ["N", 0.6667, 0.1667, 0.231], ["N", 0.8333, 0.5, 0.231], ["N", 0.0, 0.8333, 0.231], ["N", 1.0, 0.3333, 0.231], ["H", 0.3333, 1.0, 0.2524], ["H", 0.1667, 0.1667, 0.2524], ["H", 0.3333, 0.5, 0.2524], ["H", 0.5, 0.8333, 0.2524], ["H", 0.6667, 0.6667, 0.2524], ["H", 0.6667, 0.1667, 0.2524], ["H", 0.8333, 0.5, 0.2524], ["H", 0.0, 0.8333, 0.2524], ["H", 1.0, 0.3333, 0.2524], ["Hf", 0.4875, 0.161, 0.9361], ["B", 0.9089, 0.0591, 0.7312], ["O", 0.2865, 0.0707, 0.7034], ["Hf", 0.6872, 0.5949, 0.6953], ["O", 0.1059, 0.3427, 0.6828], ["O", 0.7875, 0.9438, 0.7232], ["B", 0.1886, 0.9539, 0.6914], ["B", 0.9225, 0.924, 0.8439], ["O", 0.5616, 0.6625, 0.8107], ["O", 0.521, 0.5089, 0.9634], ["O", 0.5324, 0.0954, 0.8584], ["O", 0.6435, 0.2853, 0.8279], ["O", 0.0503, 0.6065, 0.7166], ["Hf", 0.4633, 0.2379, 0.7132], ["B", 0.8736, 0.185, 0.8813], ["O", 0.0315, 0.986, 0.9646], ["B", 0.1216, 0.8441, 0.643], ["Hf", 0.4671, 0.6796, 0.8979], ["O", 0.6049, 0.1471, 0.9065], ["O", 0.8692, 0.1374, 0.9629], ["O", 0.2574, 0.2631, 0.6654], ["B", 0.4668, 0.3969, 0.8898], ["B", 0.4453, 0.5542, 0.6504], ["O", 0.8611, 0.5578, 0.6606], ["O", 0.1356, 0.8402, 0.9637], ["O", 0.6483, 0.6985, 0.7233], ["O", 0.6295, 0.2214, 0.7197], ["O", 0.1932, 0.6432, 0.8082], ["O", 0.8307, 0.8101, 0.7567], ["O", 0.0212, 0.0393, 0.8334], ["O", 0.1867, 0.9419, 0.6627], ["O", 0.3162, 0.7264, 0.8939], ["O", 0.534, 0.4075, 0.6908], ["O", 0.8619, 0.1651, 0.6279], ["B", 0.5458, 0.9263, 0.8147], ["O", 0.0598, 0.9104, 0.7751], ["B", 0.5434, 0.9891, 0.6545], ["O", 0.6357, 0.8776, 0.8992], ["O", 0.4244, 0.3507, 0.7968], ["O", 0.525, 0.4087, 0.8647], ["B", 0.3124, 0.751, 0.8188], ["O", 0.7713, 0.1908, 0.755], ["B", 0.6834, 0.7448, 0.6476], ["O", 0.7988, 0.3254, 0.6506], ["Hf", 0.4738, 0.4765, 0.83], ["O", 0.422, 0.8345, 0.8015], ["O", 0.9663, 0.1805, 0.7162], ["Hf", 0.3445, 0.3711, 0.9375], ["B", 0.252, 0.2455, 0.6366], ["O", 0.9654, 0.7398, 0.8968], ["O", 0.6782, 0.089, 0.6615], ["O", 0.1183, 0.7341, 0.7716], ["O", 0.9837, 0.264, 0.8043], ["O", 0.3942, 0.5912, 0.9393], ["B", 0.038, 0.7818, 0.7833], ["O", 0.3298, 0.5049, 0.6669], ["O", 0.1827, 0.1778, 0.9159], ["B", 0.3361, 0.8088, 0.6841], ["B", 0.766, 0.9459, 0.908], ["B", 0.8562, 0.6649, 0.6431], ["O", 0.6149, 0.6457, 0.9214], ["O", 0.3315, 0.7741, 0.8465], ["B", 0.6294, 0.1399, 0.8797], ["O", 0.1088, 0.9779, 0.8876], ["O", 0.2722, 0.3928, 0.8355], ["B", 0.2711, 0.7701, 0.8719], ["B", 0.0055, 0.2089, 0.689], ["O", 0.9804, 0.028, 0.6249], ["B", 0.1388, 0.7437, 0.712], ["B", 0.0238, 0.8548, 0.9628], ["B", 0.7793, 0.1964, 0.6473], ["O", 0.6035, 0.7648, 0.9638], ["O", 0.6938, 0.822, 0.6256], ["O", 0.1171, 0.5176, 0.7659], ["B", 0.5897, 0.1459, 0.8324], ["O", 0.2094, 0.8174, 0.6242], ["B", 0.9108, 0.528, 0.7215], ["O", 0.9903, 0.7761, 0.6344], ["B", 0.7503, 0.8159, 0.7353], ["B", 0.9383, 0.0991, 0.6402], ["B", 0.7453, 0.2604, 0.7349], ["B", 0.6537, 0.3628, 0.8056], ["B", 0.8417, 0.5677, 0.803], ["O", 0.9871, 0.5108, 0.6253], ["O", 0.7906, 0.7314, 0.6612], ["O", 0.4607, 0.5018, 0.6262], ["O", 0.6182, 0.883, 0.8307], ["Hf", 0.9347, 0.3515, 0.775], ["O", 0.484, 0.0255, 0.9625], ["O", 0.4959, 0.9791, 0.6281], ["O", 0.5184, 0.664, 0.8575], ["O", 0.818, 0.5711, 0.7185], ["O", 0.5934, 0.066, 0.8115], ["Hf", 0.083, 0.2457, 0.8354], ["O", 0.5621, 0.6672, 0.6632], ["O", 0.319, 0.6721, 0.6223], ["B", 0.2067, 0.0706, 0.9061], ["O", 0.0033, 0.261, 0.8709], ["O", 0.4818, 0.3326, 0.9133], ["Hf", 0.811, 0.6852, 0.9226], ["O", 0.3781, 0.4518, 0.8956], ["O", 0.9304, 0.7073, 0.8019], ["O", 0.1577, 0.3014, 0.9594], ["O", 0.7046, 0.5069, 0.8117], ["O", 0.7652, 0.598, 0.6203], ["O", 0.6002, 0.3132, 0.7793], ["O", 0.6785, 0.3232, 0.9616], ["O", 0.7646, 0.1863, 0.8696], ["B", 0.1451, 0.6303, 0.7812], ["O", 0.283, 0.796, 0.7103], ["Hf", 0.9941, 0.1144, 0.9386], ["B", 0.2617, 0.7328, 0.6364], ["O", 0.8859, 0.7385, 0.9631], ["O", 0.1771, 0.8155, 0.872], ["B", 0.9583, 0.9256, 0.7626], ["O", 0.7917, 0.5016, 0.9286], ["O", 0.8694, 0.3949, 0.7317], ["O", 0.2424, 0.72, 0.6645], ["O", 0.8763, 0.4705, 0.7942], ["O", 0.8475, 0.9058, 0.9227], ["O", 0.9869, 0.0549, 0.7532], ["B", 0.8871, 0.4673, 0.6451], ["B", 0.8052, 0.4302, 0.9502], ["B", 0.5732, 0.7418, 0.8331], ["O", 0.4226, 0.2917, 0.7487], ["O", 0.4678, 0.9104, 0.6771], ["O", 0.1777, 0.3011, 0.6237], ["O", 0.3137, 0.179, 0.6246], ["O", 0.0926, 0.8358, 0.7063], ["O", 0.3082, 0.0501, 0.9156], ["B", 0.4784, 0.3191, 0.7748], ["O", 0.9454, 0.1074, 0.6687], ["O", 0.9321, 0.4641, 0.9614], ["B", 0.0854, 0.8416, 0.8858], ["B", 0.5374, 0.6374, 0.9495], ["B", 0.2296, 0.3704, 0.671], ["O", 0.8255, 0.8163, 0.8539], ["O", 0.3688, 0.2244, 0.9622], ["O", 0.8577, 0.0977, 0.9042]]}, "structure_after_r2scan": {"lattice_angstrom": [[9.567, 5.524, 0.0], [-9.567, 5.524, 0.0], [0.0, 0.0, 47.742]], "sites_fractional": [["Ga", 0.001, 0.5015, 0.5876], ["Ga", 0.1682, 0.83, 0.5868], ["Ga", 0.998, 0.0049, 0.5889], ["Ga", 0.1713, 0.3317, 0.5875], ["Ga", 0.333, 0.6652, 0.5849], ["Ga", 0.3268, 0.1641, 0.5874], ["Ga", 0.4992, 0.5034, 0.589], ["Ga", 0.6668, 0.8302, 0.5891], ["Ga", 0.4995, 0.9957, 0.5899], ["Ga", 0.6663, 0.3365, 0.5813], ["Ga", 0.8313, 0.6675, 0.5857], ["Ga", 0.8379, 0.1674, 0.5876], ["N", 0.1641, 0.665, 0.5728], ["N", 0.3362, 0.0003, 0.5751], ["N", 0.1627, 0.1629, 0.5725], ["N", 0.3333, 0.499, 0.5732], ["N", 0.5032, 0.8348, 0.5744], ["N", 0.4978, 0.3339, 0.5748], ["N", 0.663, 0.6658, 0.5733], ["N", 0.8292, 0.9992, 0.5742], ["N", 0.6679, 0.1672, 0.5761], ["N", 0.8346, 0.4998, 0.5729], ["N", 0.0025, 0.8375, 0.5752], ["N", 0.0023, 0.3345, 0.5751], ["Ga", 0.1663, 0.6665, 0.5327], ["Ga", 0.3341, 0.0002, 0.5339], ["Ga", 0.1654, 0.1658, 0.5329], ["Ga", 0.3332, 0.4994, 0.5331], ["Ga", 0.5015, 0.8338, 0.5337], ["Ga", 0.4978, 0.3339, 0.5331], ["Ga", 0.6651, 0.6667, 0.5332], ["Ga", 0.8327, 0.999, 0.5336], ["Ga", 0.6667, 0.1647, 0.5333], ["Ga", 0.8352, 0.5014, 0.5322], ["Ga", 0.001, 0.8353, 0.5338], ["Ga", 0.0012, 0.3338, 0.5338], ["N", 0.0, 0.5, 0.5199], ["N", 0.1667, 0.8333, 0.5199], ["N", 0.0, 0.0, 0.5199], ["N", 0.1667, 0.3333, 0.5199], ["N", 0.3333, 0.6667, 0.5199], ["N", 0.3333, 0.1667, 0.5199], ["N", 0.5, 0.5, 0.5199], ["N", 0.6667, 0.8333, 0.5199], ["N", 0.5, 0.0, 0.5199], ["N", 0.6667, 0.3333, 0.5199], ["N", 0.8333, 0.6667, 0.5199], ["N", 0.8333, 0.1667, 0.5199], ["Ga", 0.0, 0.5, 0.4789], ["Ga", 0.1667, 0.8333, 0.4789], ["Ga", 0.0, 0.0, 0.4789], ["Ga", 0.1667, 0.3333, 0.4789], ["Ga", 0.3333, 0.6667, 0.4789], ["Ga", 0.3333, 0.1667, 0.4789], ["Ga", 0.5, 0.5, 0.4789], ["Ga", 0.6667, 0.8333, 0.4789], ["Ga", 0.5, 0.0, 0.4789], ["Ga", 0.6667, 0.3333, 0.4789], ["Ga", 0.8333, 0.6667, 0.4789], ["Ga", 0.8333, 0.1667, 0.4789], ["N", 0.1667, 0.6667, 0.4655], ["N", 0.3333, 1.0, 0.4655], ["N", 0.1667, 0.1667, 0.4655], ["N", 0.3333, 0.5, 0.4655], ["N", 0.5, 0.8333, 0.4655], ["N", 0.5, 0.3333, 0.4655], ["N", 0.6667, 0.6667, 0.4655], ["N", 0.8333, 1.0, 0.4655], ["N", 0.6667, 0.1667, 0.4655], ["N", 0.8333, 0.5, 0.4655], ["N", 0.0, 0.8333, 0.4655], ["N", 1.0, 0.3333, 0.4655], ["Ga", 0.1667, 0.6667, 0.4245], ["Ga", 0.3333, 1.0, 0.4245], ["Ga", 0.1667, 0.1667, 0.4245], ["Ga", 0.3333, 0.5, 0.4245], ["Ga", 0.5, 0.8333, 0.4245], ["Ga", 0.5, 0.3333, 0.4245], ["Ga", 0.6667, 0.6667, 0.4245], ["Ga", 0.8333, 1.0, 0.4245], ["Ga", 0.6667, 0.1667, 0.4245], ["Ga", 0.8333, 0.5, 0.4245], ["Ga", 0.0, 0.8333, 0.4245], ["Ga", 1.0, 0.3333, 0.4245], ["N", 0.0, 0.5, 0.4111], ["N", 0.1667, 0.8333, 0.4111], ["N", 0.0, 0.0, 0.4111], ["N", 0.1667, 0.3333, 0.4111], ["N", 0.3333, 0.6667, 0.4111], ["N", 0.3333, 0.1667, 0.4111], ["N", 0.5, 0.5, 0.4111], ["N", 0.6667, 0.8333, 0.4111], ["N", 0.5, 0.0, 0.4111], ["N", 0.6667, 0.3333, 0.4111], ["N", 0.8333, 0.6667, 0.4111], ["N", 0.8333, 0.1667, 0.4111], ["Ga", 0.0, 0.5, 0.3701], ["Ga", 0.1667, 0.8333, 0.3701], ["Ga", 0.0, 0.0, 0.3701], ["Ga", 0.1667, 0.3333, 0.3701], ["Ga", 0.3333, 0.6667, 0.3701], ["Ga", 0.3333, 0.1667, 0.3701], ["Ga", 0.5, 0.5, 0.3701], ["Ga", 0.6667, 0.8333, 0.3701], ["Ga", 0.5, 0.0, 0.3701], ["Ga", 0.6667, 0.3333, 0.3701], ["Ga", 0.8333, 0.6667, 0.3701], ["Ga", 0.8333, 0.1667, 0.3701], ["N", 0.1667, 0.6667, 0.3567], ["N", 0.3333, 1.0, 0.3567], ["N", 0.1667, 0.1667, 0.3567], ["N", 0.3333, 0.5, 0.3567], ["N", 0.5, 0.8333, 0.3567], ["N", 0.5, 0.3333, 0.3567], ["N", 0.6667, 0.6667, 0.3567], ["N", 0.8333, 1.0, 0.3567], ["N", 0.6667, 0.1667, 0.3567], ["N", 0.8333, 0.5, 0.3567], ["N", 0.0, 0.8333, 0.3567], ["N", 1.0, 0.3333, 0.3567], ["H", 0.3333, 1.0, 0.3353], ["H", 0.1667, 0.1667, 0.3353], ["H", 0.3333, 0.5, 0.3353], ["H", 0.5, 0.8333, 0.3353], ["H", 0.6667, 0.6667, 0.3353], ["H", 0.6667, 0.1667, 0.3353], ["H", 0.8333, 0.5, 0.3353], ["H", 0.0, 0.8333, 0.3353], ["H", 1.0, 0.3333, 0.3353], ["Ga", 0.9912, 0.4946, 0.9978], ["Ga", 0.1718, 0.8368, 0.0007], ["Ga", 0.0012, 0.0018, 0.0042], ["Ga", 0.1622, 0.3301, 0.9983], ["Ga", 0.3375, 0.6667, 0.0027], ["Ga", 0.3361, 0.1714, 0.9988], ["Ga", 0.5071, 0.4989, 0.0015], ["Ga", 0.6618, 0.8264, 0.9992], ["Ga", 0.5004, 0.0049, 0.9988], ["Ga", 0.6678, 0.3312, 0.001], ["Ga", 0.837, 0.6719, 0.0019], ["Ga", 0.8347, 0.1636, 0.9989], ["N", 0.1658, 0.663, 0.0111], ["N", 0.3333, 0.0039, 0.0136], ["N", 0.1689, 0.1701, 0.0139], ["N", 0.3337, 0.4978, 0.0123], ["N", 0.4986, 0.8364, 0.0132], ["N", 0.5034, 0.3327, 0.0146], ["N", 0.6699, 0.6667, 0.0147], ["N", 0.8285, 0.993, 0.0137], ["N", 0.6714, 0.166, 0.0135], ["N", 0.8328, 0.5033, 0.0139], ["N", 0.0035, 0.8345, 0.0156], ["N", 0.0004, 0.3346, 0.0127], ["Ga", 0.1654, 0.6657, 0.0538], ["Ga", 0.3337, 0.0014, 0.054], ["Ga", 0.1684, 0.1681, 0.0544], ["Ga", 0.3328, 0.4986, 0.0541], ["Ga", 0.5007, 0.8352, 0.0543], ["Ga", 0.5006, 0.3328, 0.0546], ["Ga", 0.6676, 0.6671, 0.0548], ["Ga", 0.8317, 0.9991, 0.0543], ["Ga", 0.6676, 0.1663, 0.054], ["Ga", 0.833, 0.5003, 0.0544], ["Ga", 0.0003, 0.8332, 0.0555], ["Ga", 1.0, 0.3334, 0.0535], ["N", 0.0, 0.5, 0.0678], ["N", 0.1667, 0.8333, 0.0678], ["N", 0.0, 0.0, 0.0678], ["N", 0.1667, 0.3333, 0.0678], ["N", 0.3333, 0.6667, 0.0678], ["N", 0.3333, 0.1667, 0.0678], ["N", 0.5, 0.5, 0.0678], ["N", 0.6667, 0.8333, 0.0678], ["N", 0.5, 0.0, 0.0678], ["N", 0.6667, 0.3333, 0.0678], ["N", 0.8333, 0.6667, 0.0678], ["N", 0.8333, 0.1667, 0.0678], ["Ga", 0.0, 0.5, 0.1088], ["Ga", 0.1667, 0.8333, 0.1088], ["Ga", 0.0, 0.0, 0.1088], ["Ga", 0.1667, 0.3333, 0.1088], ["Ga", 0.3333, 0.6667, 0.1088], ["Ga", 0.3333, 0.1667, 0.1088], ["Ga", 0.5, 0.5, 0.1088], ["Ga", 0.6667, 0.8333, 0.1088], ["Ga", 0.5, 0.0, 0.1088], ["Ga", 0.6667, 0.3333, 0.1088], ["Ga", 0.8333, 0.6667, 0.1088], ["Ga", 0.8333, 0.1667, 0.1088], ["N", 0.1667, 0.6667, 0.1222], ["N", 0.3333, 1.0, 0.1222], ["N", 0.1667, 0.1667, 0.1222], ["N", 0.3333, 0.5, 0.1222], ["N", 0.5, 0.8333, 0.1222], ["N", 0.5, 0.3333, 0.1222], ["N", 0.6667, 0.6667, 0.1222], ["N", 0.8333, 1.0, 0.1222], ["N", 0.6667, 0.1667, 0.1222], ["N", 0.8333, 0.5, 0.1222], ["N", 0.0, 0.8333, 0.1222], ["N", 1.0, 0.3333, 0.1222], ["Ga", 0.1667, 0.6667, 0.1632], ["Ga", 0.3333, 1.0, 0.1632], ["Ga", 0.1667, 0.1667, 0.1632], ["Ga", 0.3333, 0.5, 0.1632], ["Ga", 0.5, 0.8333, 0.1632], ["Ga", 0.5, 0.3333, 0.1632], ["Ga", 0.6667, 0.6667, 0.1632], ["Ga", 0.8333, 1.0, 0.1632], ["Ga", 0.6667, 0.1667, 0.1632], ["Ga", 0.8333, 0.5, 0.1632], ["Ga", 0.0, 0.8333, 0.1632], ["Ga", 1.0, 0.3333, 0.1632], ["N", 0.0, 0.5, 0.1766], ["N", 0.1667, 0.8333, 0.1766], ["N", 0.0, 0.0, 0.1766], ["N", 0.1667, 0.3333, 0.1766], ["N", 0.3333, 0.6667, 0.1766], ["N", 0.3333, 0.1667, 0.1766], ["N", 0.5, 0.5, 0.1766], ["N", 0.6667, 0.8333, 0.1766], ["N", 0.5, 0.0, 0.1766], ["N", 0.6667, 0.3333, 0.1766], ["N", 0.8333, 0.6667, 0.1766], ["N", 0.8333, 0.1667, 0.1766], ["Ga", 0.0, 0.5, 0.2176], ["Ga", 0.1667, 0.8333, 0.2176], ["Ga", 0.0, 0.0, 0.2176], ["Ga", 0.1667, 0.3333, 0.2176], ["Ga", 0.3333, 0.6667, 0.2176], ["Ga", 0.3333, 0.1667, 0.2176], ["Ga", 0.5, 0.5, 0.2176], ["Ga", 0.6667, 0.8333, 0.2176], ["Ga", 0.5, 0.0, 0.2176], ["Ga", 0.6667, 0.3333, 0.2176], ["Ga", 0.8333, 0.6667, 0.2176], ["Ga", 0.8333, 0.1667, 0.2176], ["N", 0.1667, 0.6667, 0.231], ["N", 0.3333, 1.0, 0.231], ["N", 0.1667, 0.1667, 0.231], ["N", 0.3333, 0.5, 0.231], ["N", 0.5, 0.8333, 0.231], ["N", 0.5, 0.3333, 0.231], ["N", 0.6667, 0.6667, 0.231], ["N", 0.8333, 1.0, 0.231], ["N", 0.6667, 0.1667, 0.231], ["N", 0.8333, 0.5, 0.231], ["N", 0.0, 0.8333, 0.231], ["N", 1.0, 0.3333, 0.231], ["H", 0.3333, 1.0, 0.2524], ["H", 0.1667, 0.1667, 0.2524], ["H", 0.3333, 0.5, 0.2524], ["H", 0.5, 0.8333, 0.2524], ["H", 0.6667, 0.6667, 0.2524], ["H", 0.6667, 0.1667, 0.2524], ["H", 0.8333, 0.5, 0.2524], ["H", 0.0, 0.8333, 0.2524], ["H", 1.0, 0.3333, 0.2524], ["Hf", 0.4967, 0.1727, 0.9361], ["B", 0.9254, 0.0542, 0.733], ["O", 0.3197, 0.0774, 0.7056], ["Hf", 0.7231, 0.5914, 0.6924], ["O", 0.12, 0.3472, 0.6852], ["O", 0.8112, 0.9396, 0.7223], ["B", 0.219, 0.9594, 0.6946], ["B", 0.9791, 0.0022, 0.8498], ["O", 0.621, 0.6948, 0.8148], ["O", 0.5256, 0.5127, 0.9634], ["O", 0.5345, 0.0747, 0.8643], ["O", 0.6274, 0.2512, 0.831], ["O", 0.0824, 0.6151, 0.7231], ["Hf", 0.4922, 0.2491, 0.7157], ["B", 0.8861, 0.205, 0.8838], ["O", 0.0301, 0.9883, 0.9647], ["B", 0.1461, 0.8594, 0.6445], ["Hf", 0.4623, 0.6902, 0.8982], ["O", 0.6314, 0.1729, 0.9091], ["O", 0.8724, 0.1395, 0.9632], ["O", 0.2552, 0.2552, 0.6656], ["B", 0.4571, 0.3992, 0.8891], ["B", 0.4579, 0.5415, 0.6506], ["O", 0.8841, 0.5885, 0.6611], ["O", 0.1335, 0.843, 0.9634], ["O", 0.68, 0.6936, 0.7197], ["O", 0.6571, 0.2344, 0.724], ["O", 0.1504, 0.6214, 0.8241], ["O", 0.8386, 0.8005, 0.757], ["O", 0.0989, 0.1125, 0.8446], ["O", 0.2113, 0.9441, 0.6658], ["O", 0.3197, 0.7483, 0.9088], ["O", 0.5643, 0.4046, 0.6895], ["O", 0.8579, 0.177, 0.6287], ["B", 0.5067, 0.8916, 0.8214], ["O", 0.0335, 0.9021, 0.7871], ["B", 0.553, 0.996, 0.6542], ["O", 0.6328, 0.8882, 0.9006], ["O", 0.4187, 0.3789, 0.7952], ["O", 0.5044, 0.4013, 0.8633], ["B", 0.283, 0.6988, 0.8336], ["O", 0.7896, 0.1938, 0.7598], ["B", 0.6961, 0.7503, 0.6479], ["O", 0.8219, 0.3526, 0.6539], ["Hf", 0.4927, 0.5022, 0.8291], ["O", 0.387, 0.7684, 0.8146], ["O", 0.9896, 0.1779, 0.7184], ["Hf", 0.3455, 0.3772, 0.9377], ["B", 0.2465, 0.2388, 0.6369], ["O", 0.9315, 0.7227, 0.8918], ["O", 0.6731, 0.118, 0.6616], ["O", 0.11, 0.7381, 0.7864], ["O", 0.9926, 0.2727, 0.8122], ["O", 0.3907, 0.5917, 0.9414], ["B", 0.0131, 0.7722, 0.7944], ["O", 0.3458, 0.5001, 0.6679], ["O", 0.1876, 0.178, 0.9169], ["B", 0.3576, 0.8078, 0.6845], ["B", 0.7653, 0.9524, 0.908], ["B", 0.8815, 0.7013, 0.6433], ["O", 0.6057, 0.6498, 0.9211], ["O", 0.3145, 0.7149, 0.862], ["B", 0.6443, 0.1476, 0.8824], ["O", 0.0939, 0.9565, 0.897], ["O", 0.2984, 0.46, 0.8359], ["B", 0.2615, 0.7571, 0.8849], ["B", 0.0158, 0.2134, 0.6911], ["O", 0.9744, 0.0387, 0.6257], ["B", 0.1697, 0.7488, 0.7155], ["B", 0.0213, 0.8571, 0.9625], ["B", 0.7846, 0.2185, 0.6486], ["O", 0.604, 0.7674, 0.9643], ["O", 0.6892, 0.8271, 0.627], ["O", 0.1261, 0.5339, 0.7775], ["B", 0.5564, 0.1114, 0.8367], ["O", 0.2247, 0.8219, 0.6255], ["B", 0.9408, 0.531, 0.7253], ["O", 0.0168, 0.8087, 0.6346], ["B", 0.7719, 0.8095, 0.7335], ["B", 0.9343, 0.1109, 0.6413], ["B", 0.7716, 0.267, 0.7393], ["B", 0.6209, 0.3258, 0.8097], ["B", 0.8169, 0.5419, 0.8076], ["O", 0.9966, 0.5306, 0.625], ["O", 0.8164, 0.763, 0.6617], ["O", 0.4621, 0.4851, 0.626], ["O", 0.6172, 0.8929, 0.8337], ["Hf", 0.9475, 0.3554, 0.7813], ["O", 0.4869, 0.0346, 0.9627], ["O", 0.5064, 0.9769, 0.6276], ["O", 0.5519, 0.6813, 0.8606], ["O", 0.845, 0.5652, 0.7182], ["O", 0.5083, 0.0141, 0.8162], ["Hf", 0.1174, 0.3036, 0.8426], ["O", 0.5813, 0.6486, 0.6621], ["O", 0.3215, 0.6657, 0.6225], ["B", 0.2104, 0.068, 0.9088], ["O", 0.0206, 0.2988, 0.8778], ["O", 0.4818, 0.3421, 0.9128], ["Hf", 0.8009, 0.6891, 0.9222], ["O", 0.3709, 0.4573, 0.8958], ["O", 0.8934, 0.6825, 0.8087], ["O", 0.1582, 0.3043, 0.9597], ["O", 0.6777, 0.4717, 0.8157], ["O", 0.7861, 0.6296, 0.6215], ["O", 0.5563, 0.2764, 0.7848], ["O", 0.6812, 0.3307, 0.9624], ["O", 0.7768, 0.1996, 0.8707], ["B", 0.1312, 0.6307, 0.7952], ["O", 0.3117, 0.7964, 0.7112], ["Hf", 0.9956, 0.1169, 0.9384], ["B", 0.2732, 0.733, 0.6373], ["O", 0.8839, 0.7416, 0.9628], ["O", 0.1671, 0.7979, 0.8796], ["B", 0.952, 0.9175, 0.7679], ["O", 0.7893, 0.5101, 0.9298], ["O", 0.9, 0.3993, 0.7365], ["O", 0.259, 0.7208, 0.6655], ["O", 0.8612, 0.455, 0.7976], ["O", 0.8418, 0.9068, 0.9232], ["O", 0.9885, 0.0477, 0.7573], ["B", 0.9048, 0.4916, 0.6462], ["B", 0.8067, 0.4388, 0.9508], ["B", 0.6097, 0.7645, 0.8369], ["O", 0.44, 0.3163, 0.748], ["O", 0.4886, 0.9085, 0.6764], ["O", 0.1794, 0.3028, 0.6243], ["O", 0.2979, 0.1627, 0.6245], ["O", 0.1259, 0.8431, 0.7102], ["O", 0.3248, 0.0615, 0.9138], ["B", 0.4679, 0.3262, 0.776], ["O", 0.9415, 0.1229, 0.6697], ["O", 0.9344, 0.4732, 0.9615], ["B", 0.067, 0.8241, 0.8896], ["B", 0.5348, 0.6399, 0.9499], ["B", 0.2389, 0.3688, 0.6724], ["O", 0.8624, 0.904, 0.8553], ["O", 0.3713, 0.2294, 0.9624], ["O", 0.8645, 0.1028, 0.9041]]}, "definitions": "The barrier for holes is the channel's valence edge less the insulator's, and that for electrons is the insulator's conduction edge less the channel's. By our own rule, the glass's valence edge passes over one filled level for every 20 anions, which in oxides usually puts it 0.2 to 0.7 eV under the highest, and with nitrogen can put it further. Its conduction edge passes over up to as many empty levels that are spread over fewer than ten atoms.", "run_times": ["r²SCAN and HSE06 on the channel's crystal (4 atoms): 11 s on 16 vCPUs (Intel Xeon).", "melt, quench and vibrations of the glass with PET-MAD, 6 runs (117 atoms): 2,475 to 3,810 s each on 4 vCPUs (AMD EPYC).", "r²SCAN relaxation of the glass in the DFT code, 6 runs (117 atoms): 193 to 796 s each on 16 vCPUs (AMD EPYC).", "levels of the glass in the DFT code, once with HSE06 and twice with dielectric-dependent PBE0, 6 runs (117 atoms): 282 to 565 s each on 16 vCPUs (AMD EPYC, Intel Xeon).", "melt and quench of the insulator on the channel with PET-MAD, 10 runs (307 atoms): 824 to 2,450 s each on 16 vCPUs (AMD EPYC, Intel Xeon).", "r²SCAN relaxation of the stack in the DFT code, 10 runs (397 atoms): 597 to 1,536 s each on 16 vCPUs (Intel Xeon)."]}